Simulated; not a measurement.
{"formula": "DyPt2Si", "space_group": "Pnma", "property": "phonon-limited electrical resistivity", "method": {"name": "Harmonic phonons and their coupling to the electrons by linear response in r²SCAN, without spin–orbit coupling, and then the Boltzmann equation, whose result our own script scales to the converged plasma energy", "program": "our DFT code", "known_error": "In our tests it gave 0.35 to 1.6 times the measured resistivities of 37 compounds, and typically 0.85 times, but no crystal in those tests has 4f moments."}, "notes": ["The mesh of phonons stands for a supercell 11 Å wide. The electrons' smearing of 0.4 eV, with which the phonons were calculated, can hide a weak charge-density wave. For the sums over the Fermi surface, the phonons and their coupling were interpolated onto a much denser mesh.", "The resistivity that is given without an axis is the inverse of the conductivity's mean over directions, the mean free path is a mean too, and the plasma energy a root mean square.", "The 4f moments of Dy, which would scatter the carriers too, are left out. Spin–orbit coupling is left out, which may matter with Pt.", "In our tests on 20 superconductors, λ in r²SCAN was typically 1.5 times the value inferred from experiment.", "The remaining notes are on the crystal's structure and ground state.", "Dy is calculated as trivalent, with its 4f electrons held in the core, so their moment and levels are left out. Its PAW file is pslibrary's, regenerated with an added f projector that was set by agreement with VASP.", "The ground state's values with spin–orbit coupling are our DFT code's without it, plus the changes that VASP finds in r²SCAN, since our DFT code can't add it with our PAW files that hold 4f electrons in the core."], "caution": "Some of these results are doubtful; see the notes after them.", "structure": {"cell": {"a": 7.288, "b": 6.917, "c": 5.509}, "sites": [["Dy", "4c", 0.0264, 0.25, 0.1378], ["Pt", "8d", 0.1808, 0.0509, 0.5908], ["Si", "4c", 0.3786, 0.25, 0.8627]], "relaxed_in": "r²SCAN", "starting_structure": "a calculated one from the Materials Project"}, "values": {"resistivity_300K_microohm_cm": 68, "resistivity_by_axis_300K_microohm_cm": {"a": 97, "b": 58, "c": 60}, "resistivity_rise_300K_percent_per_K": 0.36, "resistivity_77K_microohm_cm": 13, "resistivity_of_8nm_wire_along_best_of_three_axes_300K_microohm_cm": 84, "current_weighted_mean_free_path_300K_nm": 4.0, "drude_lifetime_300K_fs": 9.1, "electronic_thermal_conductivity_by_wiedemann_franz_300K_W_per_m_K": 11, "plasma_energy_eV": 2.8, "plasma_energy_by_axis_eV": {"a": 2.3, "b": 3.1, "c": 3.0}, "root_mean_square_fermi_speed_1e6_m_per_s": 0.37, "states_of_both_spins_at_fermi_level_per_eV_per_atom": 0.39, "electron_phonon_coupling_lambda": 0.48, "transport_electron_phonon_coupling": 0.5, "phonon_energy_below_which_half_of_the_transport_coupling_lies_meV": 9.6, "phonon_energy_below_which_half_of_the_resistivity_at_77K_lies_meV": 8.5}, "ground_state": {"method": "r²SCAN", "program": "our DFT code", "energy_above_hull_meV_per_atom": 0, "magnetic_order_without_4f_moments": "none"}, "notes_on_the_results": {"notes": ["The density of states is averaged over much less than 0.1 eV, and a mean over that range differs from it.", "In μΩ cm, the resistivity is 1207 times the transport coupling, λ_tr, over the square of the plasma energy in eV, times 0.97 for how fully 300 K excites the phonons, and times 0.92 for the rest: the current favours the states that scatter least, and the bands change within kT of the Fermi level. The rise with temperature and the value at 77 K are by Ziman's formula, which at 77 K lay 10 to 80% above the full Boltzmann equation in our tests.", "The wire is a square one along b, the best of three directions at right angles, whose walls scatter every electron diffusely. Wires in other directions may differ: in our two tests on cubic metals, they gave up to 7% more in NiAl, and about twice as much in ReO₃.", "The mean free path isn't scaled to the converged plasma energy, and its convergence with the mesh for the Fermi surface wasn't checked. With an eighth of the points on the mesh for the Fermi surface, the resistivity comes out within 1%, and the wire's differs by 1%. The full mesh's density of states is within 3% of the converged one. The phonons' own mesh wasn't refined. At q = (0, 0, 0.5), q = (0, 0.5, 0), q = (0.5, 0, 0) and q = (0.5, 0.5, 0.5) in the reciprocal axes of the cell that is given, where a distortion would double the primitive cell, the phonons are merely interpolated, so an instability there could be missed."]}, "run_times": {"this_property": ["Our DFT code, r²SCAN single point (16 atoms, 36 k-points): 11 s on 4 vCPUs (Intel Xeon).", "Our DFT code, r²SCAN single point (16 atoms, 336 k-points): 19 s on 16 vCPUs (Intel Xeon).", "Our DFT code, r²SCAN relaxation (16 atoms, 160 k-points, 2 steps): 11 s on 16 vCPUs (Intel Xeon).", "Our DFT code, r²SCAN DFPT electron–phonon coupling with its ground state, Boltzmann resistivity and Eliashberg equations (16 atoms, 108 k-points, 4-point q-mesh, 2,048-point fine k- and q-mesh): 91 min on 60 vCPUs (Intel Xeon).", "Together these used 91 vCPU-hours."]}}